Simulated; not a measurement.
{"formula": "Sr2CrO3Cl", "space_group": "P4/nmm", "property": "effective masses", "method": {"name": "r²SCAN+U without spin–orbit coupling or phonons, as the bare bands' conductivity masses, averaged over each edge's carriers at 300 K", "program": "The DFT code and BoltzTraP2 26.3.1"}, "notes": ["A carrier's mass is the harmonic mean over directions.", "The distance to the next band is the least at one k-point, among the states within 0.1 eV of the edge.", "The masses are averaged over magnetic domains.", "The moments are held in their order, which a real crystal may have lost at 300 K. Another order, even of nearly the same energy, can halve or double a heavy mass.", "Values are capped at 50 mₑ. A heavier mass is only rough, and the interpolation's noise can make it far too light.", "These masses can depend strongly on the U, and with the same U two codes differed by a quarter in one of our tests. Real carriers in such a crystal may hop as small polarons, which are left out.", "The remaining notes are on the crystal's structure and ground state.", "In our tests on oxides, the gap in r²SCAN with a U missed measured ones by 0.5 eV on average, and was about as often too wide as too narrow.", "r²SCAN+U can choose the wrong magnetic order, or give one to a crystal that really has none."], "caution": "Some of these results are doubtful; see the notes after them.", "structure": {"origin_choice": 2, "cell": {"a": 3.937, "c": 14.099}, "sites": [["Sr", "2c", 0.25, 0.25, 0.0952], ["Sr", "2c", 0.25, 0.25, 0.3411], ["Cr", "2c", 0.25, 0.25, 0.7888], ["O", "2c", 0.25, 0.25, 0.9223], ["O", "4f", 0.75, 0.25, 0.2283], ["Cl", "2c", 0.25, 0.25, 0.5797]], "relaxed_in": "r²SCAN+U (U = 1 eV on Cr)", "starting_structure": "a calculated one, made by putting other elements into a structure from the Materials Project or the Crystallography Open Database and relaxing it with the learned potential PET-OMat"}, "values": {"electron_mass_mₑ": 4.8, "electron_masses_by_direction_mₑ": {"in the ab plane": 6.1, "along c": 3.5}, "electron_density_of_states_mass_mₑ": 4.5, "effective_density_of_conduction_states_at_300_K_per_cm3": 2.4e+20, "distance_to_the_next_conduction_band_of_its_spin_eV": 0.0, "hole_mass_mₑ": 3.7, "hole_masses_by_direction_mₑ": {"in the ab plane": 2.5, "along c": "over 50"}, "hole_density_of_states_mass_mₑ": 7.0, "effective_density_of_valence_states_at_300_K_per_cm3": 4.6e+20, "distance_to_the_next_valence_band_of_its_spin_eV": 0.0}, "ground_state": {"method": "r²SCAN+U", "program": "dft", "energy_above_hull_meV_per_atom": 0, "magnetic_order": "antiferromagnetic"}, "notes_on_the_results": {"notes": ["Holes: 2.48 mₑ in the ab plane and 14000 along c, with a harmonic mean of 3.72. Their density-of-states mass, with all bands and valleys, is 6.98 mₑ. At the edge's own wavevector, the next band of its spin lies 0.03 eV lower. Among the states within 0.1 eV of the edge, that vertical distance falls to zero.", "The magnetic cell is twice as large as the crystal's primitive cell. That folds the bands, so the next band can be the same one, brought from another wavevector.", "The remaining notes are on the crystal's structure and ground state.", "In rougher runs, whose k-points may differ, another magnetic order lies only 1.7 meV per Cr above the one that is given, and has a gap in r²SCAN+U that is about 0.4 eV narrower."], "on_the_method": {"known_error": "We have no test on magnets or on bands as narrow as its electrons' and holes', whose masses depend strongly on the functional and the U, and whose real carriers often hop as small polarons."}}, "run_times": {"this_property": ["r²SCAN+U single point with band energies, 6 runs (28 atoms, 100 k-points, spin-polarised): from 19 s (bands at 1 k-point) to 2.5 min (bands at 320 k-points) on 16 vCPUs, summing to 6.2 min.", "BoltzTraP2, band interpolation and Boltzmann transport (28 atoms, 20 bands, 384 irreducible k-points): 5 s on 4 vCPUs (AMD EPYC).", "Together these used 1.7 vCPU-hours."]}}